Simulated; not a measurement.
{"formula": "CaZn", "space_group": "Cmcm", "property": "Raman spectrum", "method": {"name": "harmonic modes at Γ, from force constants by perturbation theory in r²SCAN", "program": "The DFT code, with our own scripts for the modes and their symmetries", "known_error": "In our tests on 8 metals, half of 23 measured Raman lines were met within 2.1%, but three were 13 to 15% off."}, "notes": ["The lines' areas aren't calculated.", "The k-points can move a metal's low modes far: in our tests a denser mesh raised one by half in one metal, and made a large imaginary one real in another."], "caution": "Some of these results are doubtful; see the notes after them.", "values": {"lines_allowed_by_symmetry": 6, "strongest_line_cm-1": null, "strongest_line_percent_of_area": null, "strongest_line_efficiency_1e-9_per_cm_per_sr": null, "total_efficiency_1e-9_per_cm_per_sr": null, "lines": [{"frequency_cm-1": 109, "symmetry": "B1g", "kinetic_energy_and_motion": "Zn 100%"}, {"frequency_cm-1": 120, "symmetry": "Ag", "kinetic_energy_and_motion": "Zn 95%"}, {"frequency_cm-1": 130, "symmetry": "B3g", "kinetic_energy_and_motion": "Zn 54%, Ca 46%"}, {"frequency_cm-1": 158, "symmetry": "B1g", "kinetic_energy_and_motion": "Ca 100%"}, {"frequency_cm-1": 175, "symmetry": "Ag", "kinetic_energy_and_motion": "Ca 95%"}, {"frequency_cm-1": 185, "symmetry": "B3g", "kinetic_energy_and_motion": "Ca 54%, Zn 46%"}], "optical_modes_by_where_symmetry_allows_them": {"Raman": "2Ag + 2B1g + 2B3g", "infrared": "B1u + B2u + B3u"}}, "structure": {"cell": {"a": 4.216, "b": 11.246, "c": 4.411}, "sites": [["Ca", "4c", 0, 0.1453, 0.25], ["Zn", "4c", 0, 0.4391, 0.25]], "relaxed_in": "r²SCAN", "starting_structure": "a calculated one from the Materials Project"}, "ground_state": {"method": "r²SCAN", "program": "dft", "energy_above_hull_meV_per_atom": 0, "magnetic_order": "none"}, "notes_on_the_results": {"notes": ["In r²SCAN the crystal has no gap, so any laser would be in resonance.", "A separate calculation of its harmonic spectrum, by frozen waves, found no imaginary mode at its own wavevectors."]}, "run_times": {"this_property": ["r²SCAN DFPT Γ-point phonons with their ground state (4 atoms, 1,944 k-points): 4.0 min on 16 vCPUs (AMD EPYC)."]}}